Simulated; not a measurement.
{"step": "Rh(MeCp)(chd)* → Rh(MeCp)* + chd*", "covered_by": "NH*, 14 in the cell, or 7.9 a nm²", "abbreviations": {"MeCp": "methylcyclopentadienyl, C6H7", "chd": "1,3-cyclohexadiene, C6H8"}, "face": "Rh(211)", "about": "Part of a network of reactions for the thermal atomic layer deposition of Rh on itself. The slab was cut from the crystal at rev-vdW-DF2's lattice (a = 3.811 Å), and is 8.4 Å thick, with its lowest 50% of atoms held. It has (111) terraces three atoms wide, between (100) steps. In rev-vdW-DF2's tests of this slab with Cl, CO and an adatom, a finer k-mesh than the energies' moved an energy of adsorption by up to 0.02 eV (1.3%), a wider cell (where the site was the same) by 0.006 eV (0.4%), and more held layers by 0.03 eV (1.7%), where the percentages are of those energies' mean size. The clean slab has no moment in rev-vdW-DF2, but r²SCAN+rVV10 has a magnetic state that is 2 meV an atom lower, which isn't used.", "method": "Plane-wave PAW DFT in our DFT code. rev-vdW-DF2 made the structures and vibrations, from starts that learned potentials proposed, and r²SCAN+rVV10, optB88-vdW and RPBE are single points on those structures. optB88-vdW is close kin to rev-vdW-DF2, so their agreement shows little. RPBE has no dispersion, so it binds large fragments too weakly, to the slab and to each other. A star marks what is adsorbed. Energies are electronic, with no zero-point energy unless they say so. PET-MAD ran with D3 dispersion. The slab is Rh120, with its lowest 60 atoms held, in a cell of 1.78 nm² by 27.5 Å, with a dipole correction. Its k-mesh is 2×2 shifted for structures and 2×2 shifted for energies, which are extrapolated from a Gaussian smearing of 0.2 eV. Each energy had a search for lower electronic states. rev-vdW-DF2's also tested for a magnet, and the other methods have spin only where it found one. In a bond or a structure the slab's atoms are marked (s) and the layer's (l), and z is from the slab's highest atom under the layer alone. Atoms count as bonded within 1.22 times the sum of their covalent radii plus 0.1 Å, and hollows of different stacking aren't told apart. Wavenumbers are with the slab held still, so by the reduced mass the stretch of a bond to one of its atoms is too low, by up to about half where that atom is much the lighter. The layer is held still too, so the stretch of a heavy atom's bond to one of its light atoms can be several times too low. The layer's copies are spectators, and whatever the equation names is added to them. Every structure has that same count, which stay whole on the slab but are arranged anew, and its energy is taken against the layer alone, as its own search arranged it, which needn't be the lowest way. What is added can squeeze the spectators into the rest of a small cell, which can cost more than on a wide face at this coverage. Only a metal atom that is added, bare or in a complex, may bond to spectators, and not if one of its ligands is their like. Any other bond to one counts as another species, and so as another step. Whether such a layer would form, or last at a process's temperature, isn't tested here. Each reactant and product is at its lowest found, in a cell of its own with the whole layer. But Rh(MeCp)(chd)* was sought by landing the free molecule, so a lower form may lie behind a barrier. A path may pass through such a form, and the values still count from the given one.", "the_layer_alone_in_rev-vdW-DF2": {"copies_by_their_bonds": {"N to 3 Rh": 10, "N to 4 Rh": 4}}, "search": "The learned potential PET-MAD began 64 scans, tried tops in 96 further arrangements of the spectators, and refined the lowest. DFT tried 2 of its lowest paths, and a lower one may exist. Moves between sites, of the spectators too, are taken to be faster than the step.", "known_errors": ["Against 15 barriers of small molecules on Ru, Rh, Ir and NiAl, derived from measurements (three are those of functionals that match molecular beams, one of them RPBE), the mean absolute error was 0.41 eV (46% of the mean size) in rev-vdW-DF2, 0.50 (55%) in r²SCAN+rVV10, 0.35 (39%) in optB88-vdW and 0.16 (18%) in RPBE. On average rev-vdW-DF2 put the 7 from the gas 0.56 eV (77%) too low, the 5 splittings on the surface 0.29 eV (31%) too low and the 3 recombinations 0.28 eV (22%) too high. In rev-vdW-DF2, 29 differences between them of over 0.2 eV (0.87 on average) were 58% off, and 86% had the right sign. So rev-vdW-DF2 missed our pass mark (0.2 eV and 25%, with differences under 50% off and 85% right in sign). RPBE met it. Trends between faces are barely tested. No measured case had a halogen, a precursor or a large ligand, or was on Mo or a silicide.", "In all 26 whole reactions that were checked against tabulated enthalpies (of metal halides, carbonyls and RuO₄), all four methods put the way from the gaseous precursor to the film too far uphill, by a mean 1.6 to 1.9 eV a molecule (47% to 57% of the mean size). Their spread doesn't show this error, and how it's shared among the steps is unknown.", "That check is of clean faces. Among spectators only two values were checked, water's binding among O on Ru and CO's barrier to burning among O on Rh (with 0.44 of a layer, against the measured 0.5), and the mean absolute error was 0.18 eV (20% of the mean size) in rev-vdW-DF2, 0.33 (37%) in r²SCAN+rVV10, 0.18 (21%) in optB88-vdW and 0.27 (30%) in RPBE. These are too few for a pass.", "A lower arrangement may exist. A fragment that is no step's reactant has seldom had such a start.", "Of 161 random states and tops on covered faces, a search twice as long from another seed found one lower by over 0.1 eV for 29 (18%), by 1.12 eV at most, and only a higher one for 25. It found one for 1 of the 2 that had none.", "In 14 random cases with no spin in the narrower cells, VASP's r²SCAN+rVV10 gave the saddles' heights over their two ends within 0.008 eV of this program's on average (1.0% of their mean size), and 0.04 eV at worst."], "outcome": "The top is a saddle that was converged on DFT's forces, with a negative curvature along its mode. DFT relaxations from its two sides gave the structures before and after it. Those could stop at 0.05 eV/Å, so either may be a shelf and no true minimum. It's the highest point of a path of several stages, not all of which DFT followed.", "top_above_the_reactants_eV": {"covered": {"rev-vdW-DF2": 1.73, "r²SCAN+rVV10": 1.66, "optB88-vdW": 1.59, "RPBE": 2.39, "range": "0.80 eV, 43% of their mean size (0.14 eV without RPBE)"}, "clean": {"rev-vdW-DF2": 0.25, "r²SCAN+rVV10": 0.36, "optB88-vdW": 0.22, "RPBE": -0.08}}, "top_above_the_free_molecule_eV": {"covered": {"rev-vdW-DF2": 0.72, "r²SCAN+rVV10": 0.41, "optB88-vdW": 0.37, "RPBE": 2.77, "range": "2.40 eV, 225% of their mean size (0.35 eV without RPBE)", "signs": "agree"}, "clean": {"rev-vdW-DF2": -3.06, "r²SCAN+rVV10": -3.59, "optB88-vdW": -3.01, "RPBE": -0.05}}, "rise_of_the_top_from_the_clean_face_eV": {"rev-vdW-DF2": 3.78, "r²SCAN+rVV10": 4.0, "optB88-vdW": 3.38, "RPBE": 2.82, "range": "1.18 eV, 34% of their mean size (0.62 eV without RPBE)", "signs": "agree"}, "entrance": {"about": "A rough estimate of what it costs to get through the layer. PET-MAD pressed the molecule through the layer onto the slab and lifted it off in several ways, and DFT relaxed only the highest point of the lowest one or two, with the height of its centre held and springs that keep its bonds from stretching far, which can raise it. A point whose layer then moved by over 0.8 Å is passed over, so the easiest way in may be lower. It lay 2.8 Å from the slab. That is no saddle, it includes any rearranging of the layer, and the factor has no entropy. The layer moved by up to 0.3 Å in that relaxation, so a point further in may lie higher.", "above_the_free_molecule_eV": {"rev-vdW-DF2": 0.16, "r²SCAN+rVV10": -0.07, "optB88-vdW": -0.12, "RPBE": 1.75, "range": "1.87 eV, 356% of their mean size (0.28 eV without RPBE)", "signs": "differ"}, "°C": [200, 300, 400], "log10_Boltzmann_factor": {"rev-vdW-DF2": [-1.7, -1.4, -1.2], "r²SCAN+rVV10": [0.0, 0.0, 0.0], "optB88-vdW": [0.0, 0.0, 0.0], "RPBE": [-18.6, -15.4, -13.1], "range": [18.6, 15.4, 13.1], "range_without_RPBE": [1.7, 1.4, 1.2]}}, "rates": {"about": "By transition-state theory, at kT/h over the highest in free energy of the top and the two sides, with no tunnelling, diffusion or count of equivalent paths. Where two fragments meet, a constant is per site, and is to be multiplied by both coverages. The adsorbate's atoms vibrate harmonically on a rigid slab, with imaginary modes and those under 50 cm⁻¹ raised to that, which understates the entropy of what is loosely bound. They leave out the layer's own vibrations and the entropy of its arrangements. The products apart have no energy here, so no rise to them is counted.", "°C": [200, 300, 400], "forward": {"rev-vdW-DF2_zero_point_change_to_the_top_eV": -0.07, "rev-vdW-DF2_prefactor_over_the_top_at_300_°C_per_s": "9.9e+12", "log10_rate_constant_per_s": {"rev-vdW-DF2": [-4.7, -1.5, 0.7], "r²SCAN+rVV10": [-4.0, -0.9, 1.2], "optB88-vdW": [-3.3, -0.3, 1.7], "RPBE": [-11.8, -7.4, -4.3], "range": [8.5, 7.1, 6.0], "range_without_RPBE": [1.4, 1.2, 1.0]}}, "from_the_gas": {"about": "Of an ideal gas that is trapped at every collision, and then either leaves or takes this step, on 15 sites a nm². It assumes a free way to where the path begins, which may be a ready hole in the layer, so the real chance may be orders of magnitude lower, as by the entrance's factor.", "collisions_per_site_and_s_at_10_Pa": [5000.0, 4500.0, 4200.0], "log10_chance_per_collision_if_the_way_in_is_free": {"rev-vdW-DF2": [-12.3, -10.8, -9.8], "r²SCAN+rVV10": [-9.0, -8.1, -7.4], "optB88-vdW": [-8.6, -7.7, -7.1], "RPBE": [-34.1, -28.8, -25.1], "range": [25.5, 21.1, 18.0], "range_without_RPBE": [3.7, 3.1, 2.7]}}}, "in_rev-vdW-DF2": {"apart": {"Rh(MeCp)(chd)*": "it lies clear of the slab"}, "along_the_path": {"before": {"eV_against_the_top_on_the_structures_mesh": -0.37, "parting_Rh1–C19_Å": 2.18, "bonded": "Rh to 2 Rh"}, "top": {"eV_against_the_top_on_the_structures_mesh": 0.0, "parting_Rh1–C19_Å": 2.88, "bonded": "Rh to 2 Rh"}, "after": {"eV_against_the_top_on_the_structures_mesh": -0.43, "parting_Rh1–C19_Å": 5.14, "bonded": "Rh to 2 Rh"}}, "at_the_top": {"bonds_to_the_slab_Å": {"Rh1–Rh(s)": [2.57, 2.65]}, "own_bonds_Å": {"Rh1–C6": 2.28, "C2–C6": 1.5, "Rh1–C7": 2.34, "C6–C7": 1.42, "Rh1–C9": 2.31, "C7–C9": 1.43, "Rh1–C11": 2.19, "C9–C11": 1.42, "Rh1–C13": 2.12, "C6–C13": 1.45, "C11–C13": 1.46, "C15–C17": 1.45, "C17–C19": 1.36, "C19–C21": 1.5, "C21–C24": 1.52, "C15–C27": 1.35, "C24–C27": 1.49}, "bader_charge_e": 0.05, "bader_charges_e": {"Rh1": 0.25, "C2": 0.03, "C6": -0.05, "C7": -0.09, "C9": -0.08, "C11": -0.1, "C13": -0.11, "C15": -0.04, "C17": -0.03, "C19": -0.07, "C21": 0.05, "C24": 0.01, "C27": -0.06}, "work_function_eV": {"the_layer_alone": 3.48, "with_it": 3.31}, "wavenumbers_cm-1": "77i 44 50 53 61 80 87 94 107 109 133 153 164 185 234 242 300 307 339 373 480 508 522 554 559 609 643 735 748 755 793 811 846 855 862 892 906 924 945 960 967 984 993 1010 1014 1036 1065 1067 1133 1142 1160 1202 1225 1231 1309 1314 1316 1355 1359 1363 1370 1376 1391 1403 1428 1440 1469 1524 1610 2651 2846 2901 2940 2949 2962 2998 3038 3056 3071 3076 3107 3115 3135 3144", "to_the_nearest_spectators_Å": ["H23–H(l) 2.00", "H4–H(l) 2.07", "C11–H(l) 2.14"], "structure_Å": "Rh1 0.00 0.00 2.09; C2 1.75 -2.63 3.38; H3 2.81 -2.85 3.61; H4 1.50 -3.14 2.44; H5 1.15 -3.10 4.17; C6 1.51 -1.16 3.33; C7 0.74 -0.42 4.27; H8 0.15 -0.86 5.07; C9 0.85 0.98 3.99; H10 0.39 1.80 4.55; C11 1.70 1.14 2.86; H12 2.05 2.09 2.48; C13 2.08 -0.19 2.41; H14 2.80 -0.40 1.61; C15 -3.59 1.24 3.68; H16 -3.66 2.18 4.24; C17 -2.42 0.41 3.87; H18 -1.62 0.79 4.50; C19 -2.39 -0.88 3.43; H20 -1.61 -1.56 3.77; C21 -3.61 -1.47 2.78; H22 -4.21 -1.96 3.57; H23 -3.35 -2.26 2.06; C24 -4.43 -0.40 2.06; H25 -3.89 -0.15 1.10; H26 -5.40 -0.81 1.73; C27 -4.59 0.84 2.86; H28 -5.49 1.45 2.74; Rh(s) -0.76 0.98 -0.17; Rh(s) -0.21 -1.54 -0.07; H(l) -1.57 -3.10 1.73; H(l) 2.29 -2.39 0.68; H(l) 1.91 1.48 0.76"}}, "notes": ["Rh(MeCp)(chd)* is bound differently on the clean face (Rh to 5 Rh; C to 1 Rh (×5)), so the two faces' values are of unlike states.", "On the clean face, the reactants are still whole on both sides of the saddle, so it only changes how they're bound.", "The two faces' tops are bound in unlike ways, so their difference includes a change of path.", "Where a top lies below the reactants or the products, the barrier is only the rise to the higher of those.", "In RPBE the reactant lies above the free molecule at this structure, so barriers and rates from that state mean little there."], "doubts": ["Some of these results are doubtful; see the notes after them."], "notes_on_the_results": {"doubts": ["Rh(MeCp)(chd)* on the clean face has a ring that lies on the slab, and holds its Rh by only one carbon, so it's well on the way to splitting."]}, "run_times": ["a search for a fragment's layers with the learned potential PET-MAD (200 atoms): 6,459 s on 16 vCPUs (Intel Xeon).", "anneals by molecular dynamics, and relaxations with a learned potential, and not DFT (148 atoms): 104 s on one shared H100.", "relaxations with a learned potential, and not DFT (148 atoms): 1 s on one shared H100.", "rev-vdW-DF2 relaxation of a slab in our DFT code, 4 runs (148 atoms): 178 to 219 s each on 16 vCPUs (AMD EPYC).", "rev-vdW-DF2 single point on a slab in our DFT code, with a search for lower electronic states, 4 runs (148 to 176 atoms): 104 to 732 s each on 16 vCPUs (AMD EPYC).", "a search for a fragment's poses with the learned potential PET-MAD (148 atoms): 2,821 s on 16 vCPUs (AMD EPYC).", "a search for a step's saddles with the learned potential PET-MAD, 2 runs (148 to 176 atoms): 3,860 to 8,972 s each on 16 vCPUs (Intel Xeon).", "a search for a fragment's poses among spectators with the learned potential PET-MAD (176 atoms): 2,763 s on 16 vCPUs (AMD EPYC).", "rev-vdW-DF2 search for a saddle and its ends in our DFT code, with the learned potential PET-MAD choosing the steps (176 atoms): 3,820 s on 16 vCPUs (AMD EPYC).", "r²SCAN+rVV10 single point on a slab in our DFT code, with a search for lower electronic states, 2 runs (148 to 176 atoms): 378 to 1,062 s each on 16 vCPUs (Intel Xeon).", "optB88-vdW single point on a slab in our DFT code, with a search for lower electronic states, 2 runs (148 to 176 atoms): 132 to 134 s each on 16 vCPUs (Intel Xeon).", "RPBE single point on a slab in our DFT code, with a search for lower electronic states, 2 runs (148 to 176 atoms): 94 to 306 s each on 16 vCPUs (AMD EPYC, Intel Xeon).", "rev-vdW-DF2 force constants of an adsorbate by finite differences in our DFT code, 5 runs (176 atoms): 2,122 to 5,289 s each on 16 vCPUs (AMD EPYC, Intel Xeon)."]}